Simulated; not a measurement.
{"formula": "V4W4Mo3", "space_group": "C2/m", "property": "surface energy and work function", "of": {"face": "(8 0 -1)", "termination": "V4W4Mo3, with V4W4Mo3 at 2.20 Å beneath it as cut"}, "method": {"name": "r²SCAN on a slab", "program": "dft", "known_error": "In our r²SCAN tests, work functions were 0.2 eV too low on average and up to 0.7 (37 faces of 16 crystals), and five elements' mean surface energies within 21% of measurement; compounds' are untested."}, "notes": ["The surface stress is rough: in our test on one face of a metal, it went from 0.8 to 1.9 N/m with the mesh and the thickness.", "The cut breaks 16.2 V–W (2.69 to 3.09 Å), 13.5 V–Mo (2.69 to 3.11 Å), 10.8 W–Mo (2.67 to 3.10 Å), 8.1 W–W (2.70 to 3.10 Å), 6.7 V–V (2.65 to 2.70 Å) and 4.0 Mo–Mo (2.70 Å) bonds per nm², for the two new faces together.", "The slab is bare and stoichiometric. A learned potential (PET-OMat) chose its cut and starting positions, from which r²SCAN relaxed it. A reconstruction may have been missed, and no other thickness was tried.", "The values leave out spin–orbit coupling."], "structure": {"cell": {"a": 27.811, "b": 4.354, "c": 2.704, "beta": 93.88}, "sites": [["V", "4i", 0.1815, 0, 0.4492], ["V", "4i", 0.4555, 0, 0.6467], ["W", "4i", 0.0906, 0, 0.7306], ["W", "4i", 0.2729, 0, 0.182], ["Mo", "2a", 0, 0, 0], ["Mo", "4i", 0.3641, 0, 0.91]], "relaxed_in": "r²SCAN", "starting_structure": "a calculated one from the Alexandria database", "slab": {"atoms": 55, "thickness_A": 11.0, "surface_cell": {"a": 4.35, "b": 17.17, "gamma": 97.3}}}, "values": {"surface_energy_J_per_m2": 3.16, "work_function_eV": 4.76, "tensile_surface_stress_averaged_over_directions_N_per_m": 3.9, "outer_atoms_move_out_from_slab_middle_A": {"W": -0.06, "Mo": -0.03, "V": -0.11}}, "ground_state": {"method": "r²SCAN", "program": "dft", "energy_above_hull_meV_per_atom": 12, "magnetic_order": "none"}, "run_times": {"this_property": ["The learned potential PET-OMat, first guess at the structure, which DFT may not use (11 atoms): 13 s on 4 vCPUs (Intel Xeon).", "The learned potential PET-OMat, screening and relaxations of candidate slabs, 3 runs (at most 112 atoms): from 23 s (1 face) to 3.6 min (19 faces) on 16 vCPUs, summing to 4.5 min.", "r²SCAN relaxation in a fixed cell, 2 runs (55 atoms, cell with vacuum, 6 steps): 2.0 min (24 k-points) and 2.2 min (27 k-points) on 16 vCPUs.", "r²SCAN single point, 3 runs: from 40 s (11 atoms, 1,200 k-points) to 3.2 min (55 atoms, 52 k-points, cell with vacuum) on 16 vCPUs, summing to 5.2 min.", "r²SCAN single point (11 atoms, 1,560 k-points): 5 s on one H100 GPU.", "r²SCAN single point (11 atoms, 1,320 k-points): 70 s on 4 vCPUs (AMD EPYC 9R45).", "r²SCAN relaxation in a fixed cell (55 atoms, 28 k-points, cell with vacuum, 6 steps): 1.8 min on 16 vCPUs (Intel Xeon).", "r²SCAN single point (55 atoms, 40 k-points, cell with vacuum): 65 s on 16 vCPUs (Intel Xeon).", "Together these used 4.6 vCPU-hours and 5 s of an H100.", "These runs were for 3 cuts of its faces together."]}}